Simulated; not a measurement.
{"formula": "Mg6PtZn", "space_group": "I4/mmm", "property": "relaxed structure and formation energy", "method": {"name": "r²SCAN", "program": "dft", "known_error": "On alloys and other crystals with few anions or none in our tests, it missed measured formation enthalpies by 0.05 eV per atom and volumes by 1.5% on average. Its competing phases and elements may have used any of our builds. Put on one zero, their energies agreed within 0.13 meV per atom in nine of ten, but about one magnetic run in fifty ended in another state."}, "notes": ["A learned potential took the relaxation's first steps, and DFT finished it. No distortion of lower symmetry was looked for, except any that an order of spins or orbitals brings, so the crystal may be unstable against one.", "The values with spin–orbit coupling rest on a further run, with no atom moved. All the others leave it out.", "The hull is built from a list of measured and predicted phases of these elements, in the same method. Most of those were relaxed by a learned potential and then loosely by DFT, which in a few left the potential's cell as it was.", "In our tests the cohesive energies of 22 transition metals missed by 0.4 eV per atom on average, and a compound carries its elements' errors in proportion.", "The states at the Fermi level are averaged over about 0.1 eV.", "A label such as Mg1 counts that element's sites, in the structure's order.", "The formation energy is relative to hcp Mg, fcc Pt and hcp Zn.", "Our list of phases has no other structure of this formula, so none was compared."], "structure": {"cell": {"a": 4.611, "c": 14.358}, "sites": [["Mg", "4e", 0, 0, 0.2468], ["Mg", "8g", 0, 0.5, 0.1052], ["Pt", "2a", 0, 0, 0], ["Zn", "2b", 0, 0, 0.5]], "relaxed_in": "r²SCAN", "before_relaxation": {"source": "a calculated one from the Alexandria database", "space_group": "I4/mmm", "cell": {"a": 4.688, "c": 14.137}, "sites": [["Mg", "4e", 0, 0, 0.2461], ["Mg", "8g", 0, 0.5, 0.1064], ["Pt", "2a", 0, 0, 0], ["Zn", "2b", 0, 0, 0.5]]}}, "values": {"formation_energy_eV_per_atom": -0.276, "energy_above_hull_meV_per_atom": 65, "cohesive_energy_eV_per_atom": 2.45, "band_gap_eV": 0.0, "states_at_fermi_level_per_eV_per_atom": 0.28, "unenhanced_sommerfeld_coefficient_mJ_per_K2_per_mol_of_atoms": 0.67, "density_g_per_cm3": 4.42, "volume_Å3_per_atom": 19.08, "magnetic_order": "none", "formation_energy_with_spin_orbit_eV_per_atom": -0.266, "band_gap_with_spin_orbit_eV": 0.0, "states_at_fermi_level_with_spin_orbit_per_eV_per_atom": 0.29, "dimensions_of_bonding": 3, "is_polar": false, "nearest_neighbours_Å": {"Mg–Pt": 2.76, "Mg–Zn": 2.76, "Mg–Mg": 3.02}, "neighbours": {"Mg1": "12 Mg (4 at 3.07, 4 at 3.14 and 4 at 3.26 Å)", "Mg2": "2 Pt at 2.76 Å, 2 Zn at 2.76 Å and 9 Mg at 3.02 to 3.26 Å", "Pt": "8 Mg at 2.76 Å [cube]", "Zn": "8 Mg at 2.76 Å [cube]"}, "shortest_distances_of_other_pairs_Å": {"Pt–Zn": 3.26}, "lowest_mixture_of_other_formulas": [{"formula": "Mg3Pt", "space_group": "P6_3cm", "share_of_atoms": 0.5, "formation_energy_eV_per_atom": -0.62, "structure_is_from": "the Materials Project"}, {"formula": "Mg", "share_of_atoms": 0.312}, {"formula": "MgZn2", "space_group": "P6_3/mmc", "share_of_atoms": 0.188, "formation_energy_eV_per_atom": -0.165, "structure_is_from": "the Materials Project"}], "energy_above_that_mixture_meV_per_atom": 65}, "notes_on_the_results": {"notes": ["No moments survive from a start with parallel spins."]}, "run_times": {"relaxation_and_ground_state": ["The learned potential PET-MAD, first guess at the structure, which DFT may not use (8 atoms): 11 s on 4 vCPUs (AMD EPYC).", "r²SCAN single point, 4 runs (8 atoms): from 7 s (243 k-points, light settings) to 13 s (576 k-points) on 4 vCPUs (AMD EPYC), summing to 41 s.", "r²SCAN relaxation (8 atoms, 243 k-points, 6 steps): 18 s on 4 vCPUs (AMD EPYC).", "r²SCAN relaxation (8 atoms, 576 k-points, 6 steps): 9 s on 16 vCPUs (AMD EPYC).", "r²SCAN single point with band energies (8 atoms, 288 k-points, bands at 153 k-points): 17 s on 4 vCPUs (AMD EPYC).", "r²SCAN single point with density of states (8 atoms, 147 k-points, 1,176-point k-mesh for the density of states): 14 s on 4 vCPUs (AMD EPYC).", "r²SCAN+SOC single point with density of states (8 atoms, 147 k-points, 1,176-point k-mesh for the density of states): 14 s on 16 vCPUs (AMD EPYC).", "Together these used 13 vCPU-minutes."]}}